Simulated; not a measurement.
{"material": "β-In₀.₂₅Ga₁.₇₅O₃/β-Al₁.₂₅In₀.₅Ga₀.₂₅O₃ on β-Al₀.₂₅In₀.₅Ga₁.₂₅O₃(010)", "family": "junctions of β-Ga₂O₃'s alloys", "design": {"substrate": "beta-Al0.25In0.5Ga1.25O3", "face": "010", "first": "beta-In0.25Ga1.75O3", "second": "beta-Al1.25In0.5Ga0.25O3"}, "junction": "β-In₀.₂₅Ga₁.₇₅O₃/β-Al₁.₂₅In₀.₅Ga₀.₂₅O₃ on β-Al₀.₂₅In₀.₅Ga₁.₂₅O₃(010)", "structure": "β-gallia", "substrate": "β-Al₀.₂₅In₀.₅Ga₁.₂₅O₃", "face": "(010)", "method": {"program": "dft", "version": "0.2.0 for most permittivities and relaxations of superlattices", "settings": "PAW at 520 eV. Each layer is relaxed in r²SCAN as a strained bulk crystal. Its band edges are those of a dielectric-dependent hybrid, which is PBE0 with its share of exact exchange set once to the inverse of the layer's electronic permittivity in r²SCAN. r²SCAN adds the shifts from a finer k-mesh and from spin–orbit coupling. The potentials at the atoms of an r²SCAN superlattice line up the two layers, whose middles are held while the interfaces relax, and the barriers are the mean of its two interfaces'."}, "check_against_measurements": {"summary": "The barrier for electrons was compared with 10 measured junctions of β-(Al,Ga)₂O₃ on β-Ga₂O₃ (Bhuiyan et al., 2020, 2021 and 2023; Wakabayashi et al., 2018), each a valence offset from photoemission plus measured gaps, with up to 52% Al, which was rounded to eighths. Its mean error was 0.07 eV in a value and 0.12 eV in a change between two junctions, but nine of the ten come from one laboratory and are uncertain by 0.15 to 0.2 eV, and four are on (100), which isn't offered here since its calculated value depends by up to 0.2 eV on where the alloy's cell is cut. The barrier for holes, on which the type of alignment rests, failed its check, and the face's effect, alloys with In or more Al, other substrates and the gaps are unchecked.", "properties": {"barrier for electrons": {"bar": "met", "least_change_taken_as_resolved": "0.2 eV"}}, "failed": {"barrier for holes": "an error in a change of 0.133 eV, against a bar of 0.06 and 0.125 for predicting no change"}}, "warnings": "An alloy is one small ordered cell, the interfaces are undoped, and the atoms don't vibrate. Whether a layer could be grown, or would relax its strain, separate or take another structure, is untested.", "definitions": "The barrier for electrons is the second layer's conduction edge less the first's, and that for holes is the first's valence edge less the second's. Of the four methods, the last is the result, and the only one that the check against measurements speaks of. The substrate only sets the lattice in the plane. Strain is positive under tension, against a lattice that in an alloy is interpolated linearly between calculated ones.", "barriers_from_the_first_layer_into_the_second_eV": {"r²SCAN": {"electrons": 0.623, "holes": -0.182}, "HSE06": {"electrons": 0.533, "holes": -0.153}, "dielectric-dependent hybrid": {"electrons": 0.667, "holes": 0.112}, "that hybrid with spin–orbit coupling": {"electrons": 0.667, "holes": 0.112}}, "calculated_alignment": "straddling (type I)", "layers": [{"material": "β-In₀.₂₅Ga₁.₇₅O₃", "is_an_ordered_model_of_an_alloy": true, "strains_along_the_cell_vectors_in_the_plane_percent": [0.49, 1.01], "principal_strains_in_the_plane_percent": [0.36, 1.34], "strain_along_the_growth_percent": -0.52, "mean_bonds_A": {"In–O": 2.149, "Ga–O": 2.018, "Ga–O in tetrahedra": 1.852}, "electronic_permittivity_r2scan": 3.83, "share_of_exact_exchange": 0.261, "orbitals_of_the_edges_r2scan": {"valence": {"O 2p": 0.982, "Ga 4p": 0.007, "Ga 3d": 0.006}, "conduction": {"O 2s": 0.305, "O 2p": 0.014, "In 5s": 0.107, "Ga 4s": 0.56, "Ga 4p": 0.013}}, "gap_eV": {"r²SCAN": 2.701, "HSE06": 3.828, "dielectric-dependent hybrid": 4.651, "that hybrid with spin–orbit coupling": 4.652}, "structure_before_relaxing_A": {"symbols": ["O", "O", "O", "O", "O", "O", "O", "O", "O", "O", "O", "O", "In", "Ga", "Ga", "Ga", "Ga", "Ga", "Ga", "Ga"], "cell": [[5.89, 0.0, 0.0], [-2.797629, 12.246515, 0.0], [0.0, 0.0, 3.070423]], "positions": [[0.186291, 2.020675, 0.0], [2.83208, 2.118647, 0.0], [0.126106, 6.074271, 0.0], [2.966265, 6.172243, 0.0], [0.260291, 10.127868, 0.0], [2.90608, 10.22584, 0.0], [4.365079, 0.048986, 1.535211], [1.659105, 4.00461, 1.535211], [4.304894, 4.102582, 1.535211], [-1.212523, 8.143932, 1.535211], [1.433266, 8.241904, 1.535211], [-1.272708, 12.197528, 1.535211], [3.089346, 4.163815, 0.0], [0.003025, 8.0827, 0.0], [1.401839, 1.959442, 1.535211], [1.690532, 10.287072, 1.535211], [4.430763, 1.102186, 0.0], [-1.338392, 11.144328, 0.0], [0.060422, 5.021071, 1.535211], [3.031949, 7.225444, 1.535211]]}, "structure_after_relaxing_A": {"symbols": ["O", "O", "O", "O", "O", "O", "O", "O", "O", "O", "O", "O", "In", "Ga", "Ga", "Ga", "Ga", "Ga", "Ga", "Ga"], "cell": [[5.89, 0.0, 0.0], [-2.797629, 12.246515, 0.0], [0.0, 0.0, 3.070045]], "positions": [[0.14663, 1.862955, 0.0], [2.776547, 1.99008, 0.0], [0.189844, 6.144784, -0.0], [3.018218, 6.351455, -0.0], [0.250234, 10.128648, 0.0], [2.892856, 10.245154, 0.0], [4.342907, -0.000947, 1.535023], [1.536771, 3.929877, 1.535023], [4.460073, 4.125925, 1.535023], [-1.152841, 8.167218, 1.535023], [1.455113, 8.312366, 1.535023], [-1.307978, 12.131217, 1.535023], [3.055694, 4.195636, 0.0], [0.052578, 8.116156, -0.0], [1.34306, 1.838294, 1.535023], [1.668673, 10.311896, 1.535023], [4.387823, 1.019876, 0.0], [-1.359113, 11.110014, 0.0], [0.089786, 5.115032, 1.535023], [3.076839, 7.369512, 1.535023]]}}, {"material": "β-Al₁.₂₅In₀.₅Ga₀.₂₅O₃", "is_an_ordered_model_of_an_alloy": true, "strains_along_the_cell_vectors_in_the_plane_percent": [1.62, 1.81], "principal_strains_in_the_plane_percent": [1.59, 1.88], "strain_along_the_growth_percent": -0.56, "mean_bonds_A": {"In–O": 2.155, "Al–O": 1.988, "Al–O in tetrahedra": 1.794, "Ga–O in tetrahedra": 1.835}, "electronic_permittivity_r2scan": 3.34, "share_of_exact_exchange": 0.299, "orbitals_of_the_edges_r2scan": {"valence": {"O 2p": 0.97, "Al 3p": 0.019}, "conduction": {"O 2s": 0.265, "O 2p": 0.114, "In 5s": 0.286, "In 5p": 0.019, "Al 3s": 0.17, "Al 3p": 0.01, "Ga 4s": 0.135}}, "gap_eV": {"r²SCAN": 3.142, "HSE06": 4.208, "dielectric-dependent hybrid": 5.43, "that hybrid with spin–orbit coupling": 5.431}, "structure_before_relaxing_A": {"symbols": ["O", "O", "O", "O", "O", "O", "O", "O", "O", "O", "O", "O", "In", "In", "Al", "Al", "Al", "Al", "Al", "Ga"], "cell": [[5.89, 0.0, 0.0], [-2.797629, 12.246515, 0.0], [0.0, 0.0, 3.020596]], "positions": [[0.186291, 2.020675, 0.0], [2.83208, 2.118647, 0.0], [0.126106, 6.074271, 0.0], [2.966265, 6.172243, 0.0], [0.260291, 10.127868, 0.0], [2.90608, 10.22584, 0.0], [4.365079, 0.048986, 1.510298], [1.659105, 4.00461, 1.510298], [4.304894, 4.102582, 1.510298], [-1.212523, 8.143932, 1.510298], [1.433266, 8.241904, 1.510298], [-1.272708, 12.197528, 1.510298], [3.089346, 4.163815, 0.0], [0.003025, 8.0827, 0.0], [1.401839, 1.959442, 1.510298], [1.690532, 10.287072, 1.510298], [4.430763, 1.102186, 0.0], [-1.338392, 11.144328, 0.0], [0.060422, 5.021071, 1.510298], [3.031949, 7.225444, 1.510298]]}, "structure_after_relaxing_A": {"symbols": ["O", "O", "O", "O", "O", "O", "O", "O", "O", "O", "O", "O", "In", "In", "Al", "Al", "Al", "Al", "Al", "Ga"], "cell": [[5.89, 0.0, 0.0], [-2.797629, 12.246515, 0.0], [0.0, 0.0, 3.034827]], "positions": [[0.168155, 1.768548, -0.0], [2.792552, 1.91129, -0.0], [0.157006, 5.874394, 0.0], [2.913772, 6.28261, -0.0], [0.298477, 10.343797, 0.0], [2.913902, 10.486324, 0.0], [4.368645, 0.110511, 1.517414], [1.453383, 3.785595, 1.517414], [4.425445, 4.090131, 1.517414], [-1.284894, 8.21849, 1.517414], [1.609386, 8.489627, 1.517414], [-1.284499, 12.147885, 1.517414], [3.00177, 4.098576, -0.0], [0.118963, 8.110882, 0.0], [1.335709, 1.76547, 1.517414], [1.735933, 10.497022, 1.517414], [4.41152, 1.031077, -0.0], [-1.323361, 11.216311, 0.0], [0.061158, 4.926376, 1.517414], [3.050692, 7.310229, 1.517414]]}}], "superlattice": {"thicknesses_A": {"β-Al₁.₂₅In₀.₅Ga₀.₂₅O₃": 10.6, "β-In₀.₂₅Ga₁.₇₅O₃": 10.7}, "atoms_held": [2, 5, 9, 12, 16, 19, 22, 25, 29, 32, 36, 39, 44, 47, 50, 53, 58, 61, 64, 67, 71, 74, 78, 81, 85, 88, 93, 96, 100, 103, 107, 110, 113, 116, 121, 124, 127, 130, 135, 138], "structure_before_relaxing_A": {"symbols": ["O", "O", "O", "O", "O", "O", "O", "O", "O", "O", "O", "O", "O", "O", "O", "O", "O", "O", "O", "O", "O", "O", "O", "O", "O", "O", "O", "O", "O", "O", "O", "O", "O", "O", "O", "O", "O", "O", "O", "O", "O", "O", "In", "In", "In", "In", "In", "In", "In", "Al", "Al", "Al", "Al", "Al", "Al", "Al", "Al", "Al", "Al", "Al", "Al", "Al", "Al", "Al", "Al", "Al", "Ga", "Ga", "Ga", "Ga", "O", "O", "O", "O", "O", "O", "O", "O", "O", "O", "O", "O", "O", "O", "O", "O", "O", "O", "O", "O", "O", "O", "O", "O", "O", "O", "O", "O", "O", "O", "O", "O", "O", "O", "O", "O", "O", "O", "O", "O", "O", "O", "In", "In", "In", "Ga", "Ga", "Ga", "Ga", "Ga", "Ga", "Ga", "Ga", "Ga", "Ga", "Ga", "Ga", "Ga", "Ga", "Ga", "Ga", "Ga", "Ga", "Ga", "Ga", "Ga", "Ga", "Ga", "Ga", "Ga"], "cell": [[5.89, 0.0, 0.0], [-2.797629, 12.246515, 0.0], [0.0, 0.0, 21.367052]], "positions": [[0.168155, 1.768548, -0.0], [0.168155, 1.768548, 3.034827], [0.168155, 1.768548, 6.069654], [0.168155, 1.768548, 9.104481], [2.792552, 1.91129, 3.034827], [2.792552, 1.91129, 6.069654], [2.792552, 1.91129, 9.104481], [0.157006, 5.874394, -0.0], [0.157006, 5.874394, 3.034827], [0.157006, 5.874394, 6.069654], [0.157006, 5.874394, 9.104481], [2.913772, 6.28261, 3.034827], [2.913772, 6.28261, 6.069654], [2.913772, 6.28261, 9.104481], [0.298477, 10.343797, -0.0], [0.298477, 10.343797, 3.034827], [0.298477, 10.343797, 6.069654], [0.298477, 10.343797, 9.104481], [2.913902, 10.486324, 3.034827], [2.913902, 10.486324, 6.069654], [2.913902, 10.486324, 9.104481], [4.368645, 0.110511, 1.517414], [4.368645, 0.110511, 4.552241], [4.368645, 0.110511, 7.587068], [1.453383, 3.785595, 1.517414], [1.453383, 3.785595, 4.552241], [1.453383, 3.785595, 7.587068], [1.453383, 3.785595, 10.621895], [4.425445, 4.090131, 1.517414], [4.425445, 4.090131, 4.552241], [4.425445, 4.090131, 7.587068], [-1.284894, 8.21849, 1.517414], [-1.284894, 8.21849, 4.552241], [-1.284894, 8.21849, 7.587068], [-1.284894, 8.21849, 10.621895], [1.609386, 8.489627, 1.517414], [1.609386, 8.489627, 4.552241], [1.609386, 8.489627, 7.587068], [-1.284499, 12.147885, 1.517414], [-1.284499, 12.147885, 4.552241], [-1.284499, 12.147885, 7.587068], [-1.284499, 12.147885, 10.621895], [3.00177, 4.098576, -0.0], [3.00177, 4.098576, 3.034827], [3.00177, 4.098576, 6.069654], [3.00177, 4.098576, 9.104481], [0.118963, 8.110882, 3.034827], [0.118963, 8.110882, 6.069654], [0.118963, 8.110882, 9.104481], [1.335709, 1.76547, 1.517414], [1.335709, 1.76547, 4.552241], [1.335709, 1.76547, 7.587068], [1.735933, 10.497022, 1.517414], [1.735933, 10.497022, 4.552241], [1.735933, 10.497022, 7.587068], [1.735933, 10.497022, 10.621895], [4.41152, 1.031077, -0.0], [4.41152, 1.031077, 3.034827], [4.41152, 1.031077, 6.069654], [4.41152, 1.031077, 9.104481], [-1.323361, 11.216311, 3.034827], [-1.323361, 11.216311, 6.069654], [-1.323361, 11.216311, 9.104481], [0.061158, 4.926376, 1.517414], [0.061158, 4.926376, 4.552241], [0.061158, 4.926376, 7.587068], [3.050692, 7.310229, 1.517414], [3.050692, 7.310229, 4.552241], [3.050692, 7.310229, 7.587068], [3.050692, 7.310229, 10.621895], [0.14663, 1.862955, 12.156917], [0.14663, 1.862955, 15.226962], [0.14663, 1.862955, 18.297007], [2.776547, 1.99008, 12.156917], [2.776547, 1.99008, 15.226962], [2.776547, 1.99008, 18.297007], [2.776547, 1.99008, -0.0], [0.189844, 6.144784, 12.156917], [0.189844, 6.144784, 15.226962], [0.189844, 6.144784, 18.297007], [3.018218, 6.351455, 12.156917], [3.018218, 6.351455, 15.226962], [3.018218, 6.351455, 18.297007], [3.018218, 6.351455, -0.0], [0.250234, 10.128648, 12.156917], [0.250234, 10.128648, 15.226962], [0.250234, 10.128648, 18.297007], [2.892856, 10.245154, 12.156917], [2.892856, 10.245154, 15.226962], [2.892856, 10.245154, 18.297007], [2.892856, 10.245154, -0.0], [1.545278, 12.245568, 10.621895], [1.545278, 12.245568, 13.69194], [1.545278, 12.245568, 16.761985], [1.545278, 12.245568, 19.83203], [1.536771, 3.929877, 13.69194], [1.536771, 3.929877, 16.761985], [1.536771, 3.929877, 19.83203], [4.460073, 4.125925, 10.621895], [4.460073, 4.125925, 13.69194], [4.460073, 4.125925, 16.761985], [4.460073, 4.125925, 19.83203], [-1.152841, 8.167218, 13.69194], [-1.152841, 8.167218, 16.761985], [-1.152841, 8.167218, 19.83203], [1.455113, 8.312366, 10.621895], [1.455113, 8.312366, 13.69194], [1.455113, 8.312366, 16.761985], [1.455113, 8.312366, 19.83203], [-1.307978, 12.131217, 13.69194], [-1.307978, 12.131217, 16.761985], [-1.307978, 12.131217, 19.83203], [3.055694, 4.195636, 12.156917], [3.055694, 4.195636, 15.226962], [3.055694, 4.195636, 18.297007], [0.052578, 8.116156, 12.156917], [0.052578, 8.116156, 15.226962], [0.052578, 8.116156, 18.297007], [0.052578, 8.116156, -0.0], [1.34306, 1.838294, 10.621895], [1.34306, 1.838294, 13.69194], [1.34306, 1.838294, 16.761985], [1.34306, 1.838294, 19.83203], [1.668673, 10.311896, 13.69194], [1.668673, 10.311896, 16.761985], [1.668673, 10.311896, 19.83203], [4.387823, 1.019876, 12.156917], [4.387823, 1.019876, 15.226962], [4.387823, 1.019876, 18.297007], [-1.359113, 11.110014, 12.156917], [-1.359113, 11.110014, 15.226962], [-1.359113, 11.110014, 18.297007], [-1.359113, 11.110014, -0.0], [0.089786, 5.115032, 10.621895], [0.089786, 5.115032, 13.69194], [0.089786, 5.115032, 16.761985], [0.089786, 5.115032, 19.83203], [3.076839, 7.369512, 13.69194], [3.076839, 7.369512, 16.761985], [3.076839, 7.369512, 19.83203]]}, "structure_after_relaxing_A": {"symbols": ["O", "O", "O", "O", "O", "O", "O", "O", "O", "O", "O", "O", "O", "O", "O", "O", "O", "O", "O", "O", "O", "O", "O", "O", "O", "O", "O", "O", "O", "O", "O", "O", "O", "O", "O", "O", "O", "O", "O", "O", "O", "O", "In", "In", "In", "In", "In", "In", "In", "Al", "Al", "Al", "Al", "Al", "Al", "Al", "Al", "Al", "Al", "Al", "Al", "Al", "Al", "Al", "Al", "Al", "Ga", "Ga", "Ga", "Ga", "O", "O", "O", "O", "O", "O", "O", "O", "O", "O", "O", "O", "O", "O", "O", "O", "O", "O", "O", "O", "O", "O", "O", "O", "O", "O", "O", "O", "O", "O", "O", "O", "O", "O", "O", "O", "O", "O", "O", "O", "O", "O", "In", "In", "In", "Ga", "Ga", "Ga", "Ga", "Ga", "Ga", "Ga", "Ga", "Ga", "Ga", "Ga", "Ga", "Ga", "Ga", "Ga", "Ga", "Ga", "Ga", "Ga", "Ga", "Ga", "Ga", "Ga", "Ga", "Ga"], "cell": [[5.89, 0.0, 0.0], [-2.797629, 12.246515, 0.0], [0.0, 0.0, 21.367052]], "positions": [[0.139421, 1.788543, 0.068683], [0.162253, 1.778314, 3.044005], [0.168155, 1.768548, 6.069654], [0.129428, 1.789895, 9.038763], [2.797395, 1.93204, 3.031134], [2.792552, 1.91129, 6.069654], [2.807255, 1.931731, 9.049209], [0.194573, 6.080138, 0.091394], [0.182174, 5.894908, 3.066816], [0.157006, 5.874394, 6.069654], [0.176929, 5.945039, 9.012463], [2.96163, 6.333546, 2.991101], [2.913772, 6.28261, 6.069654], [2.970813, 6.33735, 9.159406], [0.27941, 10.183829, 0.032998], [0.291753, 10.322794, 3.02735], [0.298477, 10.343797, 6.069654], [0.284524, 10.313106, 9.112575], [2.9122, 10.445739, 3.039669], [2.913902, 10.486324, 6.069654], [2.905889, 10.418898, 9.092201], [4.356918, 0.06452, 1.53001], [4.368645, 0.110511, 4.552241], [4.361962, 0.082543, 7.572566], [1.467529, 3.837988, 1.510026], [1.453383, 3.785595, 4.552241], [1.462678, 3.79468, 7.588383], [1.525234, 3.870927, 10.633933], [4.460611, 4.150113, 1.518382], [4.425445, 4.090131, 4.552241], [4.427011, 4.099892, 7.584481], [-1.206717, 8.196884, 1.355471], [-1.284894, 8.21849, 4.552241], [-1.288953, 8.239729, 7.602059], [-1.216905, 8.203341, 10.797887], [1.543785, 8.430901, 1.428949], [1.609386, 8.489627, 4.552241], [1.591366, 8.482961, 7.601002], [-1.283401, 12.174135, 1.574126], [-1.284499, 12.147885, 4.552241], [-1.290061, 12.140014, 7.587644], [-1.296681, 12.121457, 10.574334], [3.050347, 4.136159, -0.005551], [3.012783, 4.139249, 3.024848], [3.00177, 4.098576, 6.069654], [3.02166, 4.142913, 9.106474], [0.098954, 8.090447, 2.98671], [0.118963, 8.110882, 6.069654], [0.083477, 8.108042, 9.162089], [1.350735, 1.797617, 1.546211], [1.335709, 1.76547, 4.552241], [1.348152, 1.772507, 7.571141], [1.691275, 10.429067, 1.550898], [1.735933, 10.497022, 4.552241], [1.73143, 10.46578, 7.567349], [1.69069, 10.413651, 10.584284], [4.400614, 1.019936, 0.035819], [4.408417, 1.029612, 3.031458], [4.41152, 1.031077, 6.069654], [4.394128, 1.016253, 9.075657], [-1.33245, 11.198204, 3.051528], [-1.323361, 11.216311, 6.069654], [-1.342389, 11.174655, 9.078369], [0.088894, 5.00459, 1.524875], [0.061158, 4.926376, 4.552241], [0.066712, 4.924066, 7.563743], [3.067684, 7.349059, 1.442479], [3.050692, 7.310229, 4.552241], [3.046218, 7.320077, 7.601306], [3.058564, 7.35734, 10.703256], [0.146732, 1.844692, 12.145609], [0.14663, 1.862955, 15.226962], [0.14575, 1.851729, 18.304971], [2.769472, 1.96456, 12.163064], [2.776547, 1.99008, 15.226962], [2.772821, 1.98459, 18.297197], [2.815665, 1.940535, 0.061727], [0.186772, 6.141279, 12.127811], [0.189844, 6.144784, 15.226962], [0.196536, 6.137317, 18.315392], [2.987042, 6.307232, 12.203197], [3.018218, 6.351455, 15.226962], [3.013688, 6.337268, 18.280766], [2.98413, 6.297007, -0.05747], [0.273209, 10.180459, 12.123712], [0.250234, 10.128648, 15.226962], [0.253597, 10.139193, 18.310247], [2.853297, 10.353154, 12.091715], [2.892856, 10.245154, 15.226962], [2.882213, 10.272786, 18.321937], [2.87007, 10.356359, 0.064115], [1.554571, 12.286328, 10.563873], [1.540899, 12.259532, 13.689425], [1.545278, 12.245568, 16.761985], [1.551803, 12.31519, 19.900811], [1.529354, 3.92385, 13.697994], [1.536771, 3.929877, 16.761985], [1.526436, 3.896259, 19.842438], [4.43591, 4.073571, 10.635898], [4.466136, 4.126217, 13.696831], [4.460073, 4.125925, 16.761985], [4.466156, 4.113195, 19.830741], [-1.157417, 8.17964, 13.716932], [-1.152841, 8.167218, 16.761985], [-1.143999, 8.151688, 19.80603], [1.535516, 8.433145, 10.719595], [1.464112, 8.329223, 13.690148], [1.455113, 8.312366, 16.761985], [1.469414, 8.326295, 19.836416], [-1.313169, 12.122754, 13.687283], [-1.307978, 12.131217, 16.761985], [-1.296514, 12.136053, 19.842039], [3.046692, 4.151447, 12.174703], [3.055694, 4.195636, 15.226962], [3.055242, 4.175448, 18.299299], [0.073647, 8.160136, 12.220044], [0.052578, 8.116156, 15.226962], [0.062133, 8.122155, 18.284226], [0.087803, 8.134962, -0.064216], [1.322374, 1.801721, 10.591927], [1.339275, 1.82368, 13.687307], [1.34306, 1.838294, 16.761985], [1.312593, 1.825376, 19.865586], [1.679909, 10.343854, 13.668106], [1.668673, 10.311896, 16.761985], [1.675348, 10.370219, 19.872477], [4.3858, 1.007137, 12.133883], [4.387823, 1.019876, 15.226962], [4.382167, 1.014904, 18.312816], [-1.356671, 11.128822, 12.129306], [-1.359113, 11.110014, 15.226962], [-1.357653, 11.120762, 18.30523], [-1.346137, 11.149008, 0.036609], [0.073536, 5.043754, 10.627331], [0.092363, 5.119736, 13.680963], [0.089786, 5.115032, 16.761985], [0.092407, 5.115072, 19.865568], [3.080217, 7.364049, 13.704617], [3.076839, 7.369512, 16.761985], [3.082451, 7.353894, 19.807597]]}}, "run_times": ["r²SCAN relaxation of a strained layer in the DFT code, 2 runs (20 atoms): 34 to 42 s each on 16 vCPUs (AMD EPYC).", "r²SCAN bands and permittivity of a strained layer in the DFT code, 2 runs (20 atoms): 116 to 136 s each on 16 vCPUs (AMD EPYC).", "r²SCAN, HSE06, dielectric-dependent hybrid and spin–orbit levels of a strained layer in the DFT code, 2 runs (20 atoms): 165 to 188 s each on 16 vCPUs (Intel Xeon).", "r²SCAN relaxation of the superlattice (140 atoms): 235 s on 16 vCPUs (Intel Xeon)."]}